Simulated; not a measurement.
{"formula": "RhPCl2", "space_group": "P3m1", "property": "effective masses", "method": {"name": "r²SCAN+rVV10 without spin–orbit coupling or phonons, as the bare bands' conductivity masses, averaged over each edge's carriers at 300 K", "program": "The DFT code and BoltzTraP2 26.3.1", "known_error": "We have no test on the edges of a gap that may lie between d levels, whose masses depend strongly on the functional."}, "notes": ["A carrier's mass is the harmonic mean over directions.", "The distance to the next band is the least at one k-point, among the states within 0.1 eV of the edge.", "Coordinates of k are in the reciprocal axes of the conventional cell.", "The remaining notes are on the crystal's structure and ground state.", "In our tests on compounds of Rh, Ir, Pd, Pt or Au with oxygen or a halogen, the gap in r²SCAN+rVV10 was typically 30 to 50% narrower than HSE06's, which may itself be too wide."], "values": {"electron_mass_mₑ": 0.69, "electron_masses_by_direction_mₑ": {"in the ab plane": 0.61, "along c": 0.97}, "electron_density_of_states_mass_mₑ": 1.1, "effective_density_of_conduction_states_at_300_K_per_cm3": 2.7e+19, "conduction_bottom_at": "H", "distance_to_the_next_conduction_band_eV": 0.92, "hole_mass_mₑ": 2.3, "hole_masses_by_direction_mₑ": {"in the ab plane": 2.2, "along c": 2.4}, "hole_density_of_states_mass_mₑ": 7.5, "effective_density_of_valence_states_at_300_K_per_cm3": 5.1e+20, "valence_top_at": "near k = (0.33, 0, 0.28)", "distance_to_the_next_valence_band_eV": 0.0}, "structure": {"cell": {"a": 3.456, "c": 7.613}, "sites": [["Rh", "1a", 0, 0, 0], ["P", "1b", "1/3", "2/3", 0.1373], ["Cl", "1b", "1/3", "2/3", 0.4018], ["Cl", "1c", "2/3", "1/3", 0.7877]], "relaxed_in": "r²SCAN+rVV10", "starting_structure": "a calculated one from the Alexandria database"}, "ground_state": {"method": "r²SCAN+rVV10", "program": "dft", "energy_above_hull_meV_per_atom": 0, "magnetic_order": "none"}, "run_times": {"this_property": ["r²SCAN+rVV10 single point with band energies, 6 runs (4 atoms, 144 k-points): from 4 s (bands at 100 k-points) to 13 s (bands at 320 k-points) on 4 vCPUs (AMD EPYC), summing to 45 s.", "BoltzTraP2, band interpolation and Boltzmann transport (4 atoms, 4 bands, 550 irreducible k-points): 13 s on 4 vCPUs (Intel Xeon).", "Together these used 3.9 vCPU-minutes."]}}